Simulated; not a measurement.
{"material": "amorphous SiO₂/largely crystalline HfO₂ with an oxide layer of 50% Gd and 50% Sc, at 3.6×10¹⁴ cations/cm²", "family": "thinner and thicker dipole layers between amorphous silica and largely crystalline hafnia", "design": {"dopant": "Gd", "codopant": "Sc", "share": 50, "cations": 4}, "added_cations_1e14_per_cm2": {"Gd": 1.81, "Sc": 1.81}, "method": "Learned potentials made this structure. NEP89 quenched the two films, and PET-MAD relaxed them, and then, with every mass set to 25 u, melted the middle of the stack at 5000 K, held it at 3200 K for 4.5 ps, cooled it to 1400 K in 9 ps and then to 100 K, and relaxed it. r²SCAN in VASP at 420 eV (PAW, Γ point, dipole correction) then relaxed it for up to 12 steps, towards 0.12 eV/Å. Atoms tagged 0 stayed where the potentials put them, and those tagged 2 moved as one body. A threshold shift is the vacuum step of a blank, which is the same stack with a layer of HfO₂, less this stack's. The learned potential is poor for open 4f shells, so it melted Y in place of Gd, and only the DFT relaxation tells the two apart. There Gd is trivalent, with its 4f electrons held in the core, so their levels are left out of the gap. Our DFT code has no PAW file of Eu, Gd or Yb with 4f in the core, so VASP calculated these cells. The undoped ones are our DFT code's. The blank's layer has as many cations as this one. What HSE06 adds to the blank is taken from a blank with eight. No cell was tested for whether bonds still join the silica to the hafnia.", "check_against_measurements": "At this dose the method failed its check. With La, Al and Y, mean shifts from the blank were 0.165 V off, where predicting no shift gives 0.166, though the three came out in the measured order. From the stack with no layer, which wasn't the check's zero, they were 0.05 V off. The measured values were interpolated or scaled from other doses, and the other elements and quantities are unchecked at this one. Measured with Gd alone, in other stacks: about −0.35 V from a cap of unknown dose, though +0.11 V without the gate's silicon overlayer (Caraveo-Frescas et al., Applied Physics Letters, 2012). Measured with Sc alone, in other stacks: −0.05 V for a whole film of its oxide, with fixed charge taken out (Adachi et al., ECS Transactions 11(4), 157, 2007).", "limits": "There is no silicon channel, gate metal or fixed charge, and the layer was put at the interface by hand. The potentials have no explicit long-range electrostatics. PET-MAD's energies favour large dipoles more than r²SCAN's do, so it probably exaggerates differences between layers. The slab's free faces can set its gap. The melt's height is fixed by an assumed volume for each oxide, which the added thickness mostly repeats.", "note": "This is one small glass. Its step scatters from glass to glass by 0.6 to 1.2 V, depending on the layer, so only the mean of many is a prediction. A state's shares are of its weight inside VASP's PAW spheres, and another division would give other shares.", "zero_of_the_shifts": "The blank only adds HfO₂ to HfO₂, which should shift nothing, yet its vacuum step lies 0.21 ± 0.05 V from that of the stack with no layer, for an unknown cause. So the zero of these shifts is unsure by about that much, and those from the blank were mostly more negative than the measured ones. This layer's mean shift is negative from the blank and positive from the stack with no layer, so the calculation doesn't show which way it moves a threshold.", "threshold_shift_of_all_cells_V": {"mean": -0.132, "standard_error": 0.083, "cells": 128, "mean_from_the_stack_with_no_layer": 0.081}, "r2SCAN": {"vacuum_step_hafnia_less_silica_eV": -1.221, "slab_gap_eV": 3.874, "highest_filled_state_shares": {"O": 0.9, "Si": 0.0, "Hf": 0.1, "Sc": 0.0, "Gd": 0.0}, "lowest_empty_state_shares": {"O": 0.14, "Si": 0.0, "Hf": 0.85, "Sc": 0.0, "Gd": 0.0}, "threshold_shift_V": -0.771, "largest_force_left_eV_per_angstrom": 0.484, "dopants": {"Gd": {"effective_coordination_number": 4.82, "oxygen_bond_angstrom": 2.247, "share_of_its_oxygens_on_Si": 0.67, "share_of_its_oxygens_on_Hf": 0.67}, "Sc": {"effective_coordination_number": 4.5, "oxygen_bond_angstrom": 2.078, "share_of_its_oxygens_on_Si": 0.7, "share_of_its_oxygens_on_Hf": 0.4}}, "Si_O_Si_bridges": 42, "oxygens_on_one_Si": 13, "O_O_bonds": 0}, "structure_from_the_learned_potentials": {"cell_angstrom": [10.5, 10.5, 28.0], "elements": "O O O Si O Si O Si O O O Si Si O Si O Si O O Si O O O Si Si O O O Si Si O Si O Si O Si O Si O Si O O Si O Si O O O O Si O O O O O O O O O O Si O Si O Si O O O O O Si O Hf Hf O Hf O O O O O O Hf O Hf Hf O Hf O Hf O O O O O Hf Hf Hf O O Hf O Hf O O O O Hf Hf O O O Hf O O O Hf O O Hf O O O Hf O O O O O O Hf O Hf O O O Hf O O Hf O O Hf O O Sc Sc O O Gd O O O Gd", "tags": "1110100110100011111010010000001110010101011001001011010100111100100011102221121221221211112211121112121211212121221211222122212121112122121212211111111111", "positions_angstrom": [[2.163, 4.647, 12.511], [3.268, 1.399, 12.098], [7.486, 10.107, 13.879], [3.048, 6.274, 8.641], [7.03, 8.631, 9.54], [3.704, 4.766, 6.176], [3.866, 1.414, 7.686], [2.917, 1.025, 10.552], [6.654, 7.25, 18.857], [5.513, 8.206, 5.561], [5.863, 6.623, 10.466], [8.765, 9.824, 6.494], [5.03, 0.634, 8.503], [2.208, 0.648, 5.737], [1.963, 9.105, 14.98], [1.783, 10.366, 10.296], [5.77, 7.555, 9.145], [8.186, 9.343, 11.766], [8.266, 1.474, 10.076], [8.962, 6.721, 6.685], [4.298, 6.107, 12.418], [8.94, 5.704, 7.965], [10.147, 10.12, 5.649], [3.397, 4.959, 11.53], [7.987, 1.631, 8.48], [7.657, 6.452, 5.714], [0.04, 3.918, 9.122], [5.44, 9.821, 7.612], [5.764, 9.775, 6.005], [8.961, 4.293, 8.761], [6.049, 9.917, 16.37], [7.787, 8.555, 13.329], [0.183, 1.393, 8.979], [3.611, 1.467, 6.086], [2.461, 5.691, 5.573], [5.889, 6.472, 12.073], [8.666, 0.412, 7.684], [8.504, 8.694, 10.288], [1.766, 6.825, 7.82], [0.563, 10.344, 9.188], [6.324, 6.992, 7.758], [8.113, 4.34, 10.174], [4.426, 2.45, 12.613], [6.371, 1.542, 8.553], [6.106, 6.777, 6.153], [4.236, 2.843, 14.193], [8.414, 3.063, 7.831], [5.112, 5.533, 5.75], [9.772, 9.502, 9.686], [1.471, 6.856, 6.211], [4.341, 0.435, 9.949], [9.708, 5.209, 12.006], [4.819, 0.511, 5.409], [8.031, 4.078, 16.942], [8.879, 8.308, 7.09], [2.89, 5.6, 10.133], [3.632, 4.993, 7.796], [3.628, 3.132, 5.763], [1.029, 7.092, 12.299], [0.255, 2.565, 11.43], [10.024, 6.832, 11.945], [6.402, 7.757, 12.906], [1.202, 9.896, 6.156], [1.726, 8.403, 5.676], [8.236, 4.464, 11.797], [1.096, 9.805, 7.76], [4.09, 7.516, 8.839], [7.354, 10.024, 5.677], [8.45, 3.198, 12.808], [2.337, 2.42, 9.883], [0.695, 2.636, 9.884], [10.402, 6.494, 5.943], [4.069, 9.421, 22.157], [9.326, 9.416, 22.169], [5.216, 0.668, 22.591], [2.7, 9.3, 18.4], [1.14, 8.091, 18.895], [0.29, 2.416, 20.772], [2.367, 9.685, 16.468], [5.542, 5.92, 20.772], [5.212, 4.171, 22.586], [9.3, 6.706, 17.219], [4.065, 5.918, 22.156], [8.072, 2.416, 20.586], [5.986, 9.37, 18.268], [1.407, 0.668, 21.054], [2.507, 2.344, 16.481], [9.685, 6.86, 15.32], [5.055, 5.507, 16.61], [8.212, 5.563, 18.412], [0.293, 9.418, 20.774], [8.067, 5.92, 20.585], [9.388, 0.846, 19.122], [3.839, 4.038, 18.328], [9.413, 4.171, 19.125], [1.402, 7.667, 21.05], [3.729, 3.926, 16.077], [4.788, 2.164, 18.571], [9.107, 7.46, 13.172], [2.776, 0.673, 22.529], [8.13, 9.996, 15.97], [10.469, 7.662, 22.584], [4.903, 5.869, 18.45], [5.212, 7.668, 22.587], [5.836, 1.632, 12.688], [6.6, 1.021, 18.9], [8.03, 0.668, 22.547], [8.969, 3.188, 15.425], [4.067, 2.418, 22.159], [4.252, 0.22, 18.502], [2.815, 5.914, 20.567], [7.743, 1.526, 15.465], [1.403, 4.166, 21.052], [2.821, 9.429, 20.569], [5.26, 2.405, 16.703], [5.547, 9.421, 20.777], [8.564, 2.501, 18.515], [9.753, 4.98, 14.71], [2.772, 4.169, 22.525], [9.324, 2.414, 22.168], [0.287, 5.915, 20.768], [4.311, 7.965, 18.329], [8.027, 7.669, 22.542], [6.657, 4.169, 21.068], [10.469, 4.165, 22.586], [1.342, 0.283, 18.822], [2.82, 2.416, 20.568], [9.943, 2.311, 16.948], [2.773, 7.67, 22.519], [1.282, 10.449, 14.415], [10.019, 9.621, 18.622], [0.188, 2.404, 14.533], [9.321, 5.914, 22.168], [8.03, 9.304, 17.87], [8.026, 4.167, 22.542], [8.076, 9.426, 20.586], [1.006, 1.192, 16.027], [10.473, 0.665, 22.589], [6.484, 4.339, 18.984], [6.662, 0.669, 21.071], [0.93, 7.775, 15.107], [5.546, 2.418, 20.778], [6.657, 7.669, 21.069], [3.178, 8.404, 14.206], [8.081, 8.155, 15.072], [0.439, 3.691, 13.007], [2.435, 6.607, 13.787], [2.582, 5.224, 15.183], [6.952, 5.278, 12.373], [5.603, 1.117, 14.994], [4.422, 3.688, 11.534], [10.08, 10.104, 16.607], [9.184, 7.24, 10.602], [7.893, 1.145, 12.088]]}, "structure_after_r2SCAN": {"cell_angstrom": [10.5, 10.5, 28.0], "elements": "O O O Si O Si O Si O O O Si Si O Si O Si O O Si O O O Si Si O O O Si Si O Si O Si O Si O Si O Si O O Si O Si O O O O Si O O O O O O O O O O Si O Si O Si O O O O O Si O Hf Hf O Hf O O O O O O Hf O Hf Hf O Hf O Hf O O O O O Hf Hf Hf O O Hf O Hf O O O O Hf Hf O O O Hf O O O Hf O O Hf O O O Hf O O O O O O Hf O Hf O O O Hf O O Hf O O Hf O O Sc Sc O O Gd O O O Gd", "tags": "1110100110100011111010010000001110010101011001001011010100111100100011102221121221221211112211121112121211212121221211222122212121112122121212211111111111", "positions_angstrom": [[2.056, 4.808, 12.428], [3.229, 1.367, 12.068], [7.19, 10.139, 13.705], [3.048, 6.274, 8.641], [6.935, 8.669, 9.538], [3.704, 4.766, 6.176], [3.866, 1.414, 7.686], [2.882, 0.974, 10.526], [6.048, 7.458, 18.563], [5.513, 8.206, 5.561], [5.851, 6.526, 10.374], [8.765, 9.824, 6.494], [5.03, 0.634, 8.503], [2.208, 0.648, 5.737], [1.544, 9.278, 14.718], [1.756, 10.31, 10.297], [5.745, 7.547, 9.128], [8.145, 9.393, 11.702], [8.256, 1.478, 10.075], [8.962, 6.721, 6.685], [4.22, 6.166, 12.342], [8.94, 5.704, 7.965], [10.147, 10.12, 5.649], [3.299, 5.049, 11.472], [7.987, 1.631, 8.48], [7.657, 6.452, 5.714], [0.04, 3.918, 9.122], [5.44, 9.821, 7.612], [5.764, 9.775, 6.005], [8.961, 4.293, 8.761], [5.587, 9.981, 16.097], [7.621, 8.602, 13.194], [0.139, 1.385, 9.062], [3.611, 1.467, 6.086], [2.461, 5.691, 5.573], [5.808, 6.46, 11.982], [8.666, 0.412, 7.684], [8.432, 8.736, 10.229], [1.766, 6.825, 7.82], [0.537, 10.33, 9.188], [6.324, 6.992, 7.758], [8.088, 4.328, 10.171], [4.26, 2.565, 12.513], [6.371, 1.542, 8.553], [6.106, 6.777, 6.153], [3.862, 3.014, 14.044], [8.414, 3.063, 7.831], [5.112, 5.533, 5.75], [9.737, 9.474, 9.628], [1.471, 6.856, 6.211], [4.321, 0.406, 9.936], [9.617, 5.273, 11.994], [4.819, 0.511, 5.409], [7.614, 4.163, 16.678], [8.879, 8.308, 7.09], [2.769, 5.66, 10.096], [3.632, 4.993, 7.796], [3.628, 3.132, 5.763], [0.888, 7.217, 12.164], [0.248, 2.706, 11.494], [9.883, 6.891, 11.869], [6.273, 7.798, 12.723], [1.202, 9.896, 6.156], [1.726, 8.403, 5.676], [8.168, 4.5, 11.791], [1.096, 9.805, 7.76], [4.09, 7.516, 8.839], [7.354, 10.024, 5.677], [8.365, 3.271, 12.857], [2.301, 2.37, 9.873], [0.669, 2.651, 9.94], [10.402, 6.494, 5.943], [3.425, 9.585, 21.815], [8.682, 9.58, 21.827], [4.571, 0.832, 22.249], [2.144, 9.378, 18.119], [0.547, 8.225, 18.602], [-0.355, 2.58, 20.43], [1.964, 9.862, 16.201], [4.897, 6.084, 20.43], [4.568, 4.335, 22.244], [8.879, 6.867, 17.092], [3.421, 6.081, 21.814], [7.427, 2.58, 20.244], [5.435, 9.504, 17.991], [0.762, 0.832, 20.712], [2.276, 2.307, 16.597], [9.418, 6.961, 15.23], [4.462, 5.658, 16.257], [7.707, 5.665, 18.141], [-0.352, 9.582, 20.432], [7.423, 6.084, 20.243], [8.791, 0.942, 18.897], [3.31, 4.246, 18.067], [8.862, 4.295, 18.898], [0.757, 7.831, 20.708], [3.258, 4.046, 15.866], [4.043, 2.247, 18.238], [8.96, 7.511, 13.092], [2.131, 0.837, 22.188], [7.694, 10.064, 15.765], [9.824, 7.826, 22.242], [4.365, 6.031, 18.132], [4.567, 7.832, 22.245], [5.731, 1.887, 12.677], [5.936, 1.098, 18.616], [7.386, 0.832, 22.205], [8.697, 3.285, 15.232], [3.422, 2.581, 21.817], [3.659, 0.278, 18.197], [2.17, 6.078, 20.225], [7.424, 1.604, 15.336], [0.759, 4.33, 20.71], [2.176, 9.593, 20.227], [4.875, 2.641, 16.532], [4.902, 9.585, 20.435], [8.058, 2.608, 18.233], [9.469, 5.092, 14.672], [2.128, 4.333, 22.183], [8.679, 2.578, 21.827], [-0.358, 6.079, 20.427], [3.709, 8.065, 18.018], [7.382, 7.833, 22.2], [6.013, 4.333, 20.726], [9.824, 4.329, 22.244], [0.759, 0.426, 18.401], [2.175, 2.58, 20.226], [9.569, 2.423, 16.84], [2.128, 7.834, 22.177], [0.732, 10.591, 14.264], [9.413, 9.719, 18.37], [0.015, 2.564, 14.568], [8.677, 6.078, 21.826], [7.497, 9.422, 17.634], [7.381, 4.331, 22.2], [7.431, 9.59, 20.244], [0.648, 1.242, 16.062], [9.829, 0.829, 22.247], [5.938, 4.61, 18.654], [6.017, 0.833, 20.729], [0.663, 7.857, 14.968], [4.902, 2.582, 20.436], [6.012, 7.833, 20.727], [2.789, 8.66, 13.914], [7.808, 8.212, 14.91], [0.411, 3.878, 13.104], [2.203, 6.752, 13.656], [1.993, 5.179, 14.929], [6.857, 5.277, 12.357], [5.234, 1.278, 14.89], [4.268, 3.753, 11.407], [9.607, 10.188, 16.393], [9.038, 7.248, 10.526], [7.806, 1.212, 12.103]]}, "run_times": ["melt and quench of 2 cells with the learned potential PET-MAD, 64 runs (154 atoms): 2,725 to 5,747 s each on 4 vCPUs (AMD EPYC, Intel Xeon).", "r²SCAN relaxation in VASP, 128 runs (154 atoms): 889 to 4,118 s each on 16 vCPUs (AMD EPYC, Intel Xeon).", "HSE06 single point in VASP, 4 runs (154 atoms): 1,072 to 1,148 s each on 16 vCPUs (AMD EPYC, Intel Xeon)."]}